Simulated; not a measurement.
{"step": "MoO2F2* → MoOF2* + O*", "covered_by": "CO*, 12 in the cell, or 10.7 a nm²", "face": "Mo(110)", "about": "Part of a network of reactions for the thermal atomic layer deposition of Mo on itself. The slab was cut from the crystal at rev-vdW-DF2's lattice (a = 3.149 Å), and is 6.7 Å thick, with its lowest 50% of atoms held. In rev-vdW-DF2's tests of this slab with Cl, CO and an adatom, a finer k-mesh than the energies' moved an energy of adsorption by up to 0.03 eV (1.5%), a wider cell (where the site was the same) by 0.02 eV (0.8%), and more held layers by 0.02 eV (0.9%), where the percentages are of those energies' mean size. ", "method": "Plane-wave PAW DFT in our DFT code. rev-vdW-DF2 made the structures and vibrations, from starts that learned potentials proposed, and r²SCAN+rVV10, optB88-vdW and RPBE are single points on those structures. optB88-vdW is close kin to rev-vdW-DF2, so their agreement shows little. RPBE has no dispersion, so it binds large fragments too weakly, to the slab and to each other. A star marks what is adsorbed. Energies are electronic, with no zero-point energy unless they say so. PET-MAD ran with D3 dispersion. The slab is Mo64, with its lowest 32 atoms held, in a cell of 1.12 nm² by 25 Å, with a dipole correction. Its k-mesh is 2×2 shifted for structures and 3×3 for energies, which are extrapolated from a Gaussian smearing of 0.2 eV. Each energy had a search for lower electronic states. rev-vdW-DF2's also tested for a magnet, and the other methods have spin only where it found one. In a bond or a structure the slab's atoms are marked (s) and the layer's (l), and z is from the slab's highest atom under the layer alone. Atoms count as bonded within 1.22 times the sum of their covalent radii plus 0.1 Å, and hollows of different stacking aren't told apart. Wavenumbers are with the slab held still, so by the reduced mass the stretch of a bond to one of its atoms is too low, by up to about half where that atom is much the lighter. The layer is held still too, so the stretch of a heavy atom's bond to one of its light atoms can be several times too low. The layer's copies are spectators, and whatever the equation names is added to them. Every structure has that same count, which stay whole on the slab but are arranged anew, and its energy is taken against the layer alone, as its own search arranged it, which needn't be the lowest way. What is added can squeeze the spectators into the rest of a small cell, which can cost more than on a wide face at this coverage. Only a metal atom that is added, bare or in a complex, may bond to spectators, and not if one of its ligands is their like. Any other bond to one counts as another species, and so as another step. Whether such a layer would form, or last at a process's temperature, isn't tested here. Each reactant and product is at its lowest found, in a cell of its own with the whole layer. But MoO2F2* was sought by landing the free molecule, so a lower form may lie behind a barrier. A path may pass through such a form, and the values still count from the given one.", "the_layer_alone_in_rev-vdW-DF2": {"copies_by_their_bonds": {"C to 1 Mo": 8, "C to 3 Mo": 4}}, "search": "The learned potential PET-MAD began 18 scans and 40 guesses with the bonds half made, tried tops in 96 further arrangements of the spectators, and refined the lowest. A further search put DFT's top on the clean face among the spectators. DFT tried only the lowest few paths, and a lower one may exist. Moves between sites, of the spectators too, are taken to be faster than the step.", "known_errors": ["Against 15 barriers of small molecules on Ru, Rh, Ir and NiAl, derived from measurements (three are those of functionals that match molecular beams, one of them RPBE), the mean absolute error was 0.41 eV (46% of the mean size) in rev-vdW-DF2, 0.50 (55%) in r²SCAN+rVV10, 0.35 (39%) in optB88-vdW and 0.16 (18%) in RPBE. On average rev-vdW-DF2 put the 7 from the gas 0.56 eV (77%) too low, the 5 splittings on the surface 0.29 eV (31%) too low and the 3 recombinations 0.28 eV (22%) too high. In rev-vdW-DF2, 29 differences between them of over 0.2 eV (0.87 on average) were 58% off, and 86% had the right sign. So rev-vdW-DF2 missed our pass mark (0.2 eV and 25%, with differences under 50% off and 85% right in sign). RPBE met it. Trends between faces are barely tested. No measured case had a halogen, a precursor or a large ligand, or was on Mo or a silicide.", "In all 26 whole reactions that were checked against tabulated enthalpies (of metal halides, carbonyls and RuO₄), all four methods put the way from the gaseous precursor to the film too far uphill, by a mean 1.6 to 1.9 eV a molecule (47% to 57% of the mean size). Their spread doesn't show this error, and how it's shared among the steps is unknown.", "That check is of clean faces. Among spectators only two values were checked, water's binding among O on Ru and CO's barrier to burning among O on Rh (with 0.44 of a layer, against the measured 0.5), and the mean absolute error was 0.18 eV (20% of the mean size) in rev-vdW-DF2, 0.33 (37%) in r²SCAN+rVV10, 0.18 (21%) in optB88-vdW and 0.27 (30%) in RPBE. These are too few for a pass.", "A lower arrangement may exist. A fragment that is no step's reactant has seldom had such a start.", "Of 161 random states and tops on covered faces, a search twice as long from another seed found one lower by over 0.1 eV for 29 (18%), by 1.12 eV at most, and only a higher one for 25. It found one for 1 of the 2 that had none.", "In 14 random cases with no spin in the narrower cells, VASP's r²SCAN+rVV10 gave the saddles' heights over their two ends within 0.008 eV of this program's on average (1.0% of their mean size), and 0.04 eV at worst."], "outcome": "The top is a saddle that was converged on DFT's forces, with a negative curvature along its mode. DFT relaxations from its two sides gave the structures before and after it. Those could stop at 0.05 eV/Å, so either may be a shelf and no true minimum.", "top_above_the_reactants_eV": {"covered": {"rev-vdW-DF2": 1.13, "r²SCAN+rVV10": 1.29, "optB88-vdW": 1.08, "RPBE": 1.05, "range": "0.24 eV, 21% of their mean size (0.21 eV without RPBE)"}, "clean": {"rev-vdW-DF2": 0.22, "r²SCAN+rVV10": 0.19, "optB88-vdW": 0.18, "RPBE": 0.19}}, "top_above_the_free_molecule_eV": {"covered": {"rev-vdW-DF2": -1.3, "r²SCAN+rVV10": -1.9, "optB88-vdW": -1.13, "RPBE": 1.49, "range": "3.39 eV, 233% of their mean size (0.77 eV without RPBE)", "signs": "differ, but only by RPBE's"}, "clean": {"rev-vdW-DF2": -3.84, "r²SCAN+rVV10": -4.35, "optB88-vdW": -3.9, "RPBE": -2.32}}, "rise_of_the_top_from_the_clean_face_eV": {"rev-vdW-DF2": 2.53, "r²SCAN+rVV10": 2.46, "optB88-vdW": 2.77, "RPBE": 3.81, "range": "1.35 eV, 47% of their mean size (0.31 eV without RPBE)", "signs": "agree"}, "rates": {"about": "By transition-state theory, at kT/h over the highest in free energy of the top and the two sides, with no tunnelling, diffusion or count of equivalent paths. Where two fragments meet, a constant is per site, and is to be multiplied by both coverages. The adsorbate's atoms vibrate harmonically on a rigid slab, with imaginary modes and those under 50 cm⁻¹ raised to that, which understates the entropy of what is loosely bound. They leave out the layer's own vibrations and the entropy of its arrangements. The products apart have no energy here, so no rise to them is counted.", "°C": [200, 300, 400], "forward": {"rev-vdW-DF2_zero_point_change_to_the_top_eV": 0.0, "rev-vdW-DF2_prefactor_over_the_top_at_300_°C_per_s": "2.3e+12", "log10_rate_constant_per_s": {"rev-vdW-DF2": [0.3, 2.4, 3.9], "r²SCAN+rVV10": [-1.3, 1.0, 2.7], "optB88-vdW": [0.8, 2.8, 4.3], "RPBE": [1.2, 3.1, 4.5], "range": [2.5, 2.1, 1.8], "range_without_RPBE": [2.1, 1.8, 1.6]}}, "from_the_gas": {"about": "Of an ideal gas that is trapped at every collision, and then either leaves or takes this step, on 15 sites a nm². It assumes a free way to where the path begins, which may be a ready hole in the layer, so the real chance may be orders of magnitude lower.", "collisions_per_site_and_s_at_10_Pa": [6300.0, 5700.0, 5300.0], "log10_chance_per_collision_if_the_way_in_is_free": {"rev-vdW-DF2": [0.0, 0.0, 0.0], "r²SCAN+rVV10": [0.0, 0.0, 0.0], "optB88-vdW": [0.0, 0.0, 0.0], "RPBE": [-22.7, -19.8, -17.7], "range": [22.7, 19.8, 17.7], "range_without_RPBE": [0.0, 0.0, 0.0]}}}, "in_rev-vdW-DF2": {"apart": {"MoO2F2*": "Mo to 3 Mo; O to 3 Mo (×2); Mo to a spectator's C", "O*": "O to 3 Mo"}, "along_the_path": {"before": {"eV_against_the_top_on_the_structures_mesh": -0.73, "parting_Mo1–O4_Å": 2.03, "bonded": "Mo to 3 Mo; O to 3 Mo (×2); Mo to a spectator's C"}, "top": {"eV_against_the_top_on_the_structures_mesh": 0.0, "parting_Mo1–O4_Å": 2.56, "bonded": "Mo to 2 Mo; O to 3 Mo (×2); Mo to a spectator's C; Mo to a spectator's O"}, "after": {"eV_against_the_top_on_the_structures_mesh": -0.19, "parting_Mo1–O4_Å": 3.24, "bonded": "Mo to 1 Mo; O to 3 Mo (×2); Mo to a spectator's C; Mo to a spectator's O"}}, "at_the_top": {"bonds_to_the_slab_Å": {"Mo1–Mo(s)": [2.95, 3.22], "O4–Mo(s)": [1.99, 2.08, 2.17], "O5–Mo(s)": [2.06, 2.15, 2.16]}, "own_bonds_Å": {"Mo1–F2": 1.85, "Mo1–F3": 1.86, "Mo1–O5": 1.96}, "bader_charge_e": -1.04, "bader_charges_e": {"Mo1": 2.19, "F2": -0.53, "F3": -0.55, "O4": -1.04, "O5": -1.11}, "work_function_eV": {"the_layer_alone": 6.63, "with_it": 6.83}, "wavenumbers_cm-1": "69i 60 136 184 205 272 301 326 381 400 429 551 619 625 679", "to_the_nearest_spectators_Å": ["Mo1–C(l) 1.94", "Mo1–O(l) 2.29", "O4–C(l) 2.68"], "structure_Å": "Mo1 0.00 0.00 2.71; F2 0.80 -0.24 4.36; F3 -1.58 -0.07 3.68; O4 -1.89 -0.99 1.28; O5 0.70 -1.08 1.23; Mo(s) -1.86 0.79 0.21; Mo(s) 0.88 0.66 -0.03; Mo(s) -3.51 -1.81 0.10; Mo(s) -0.79 -1.88 -0.11; Mo(s) 1.94 -1.98 -0.14; C(l) -0.27 1.67 1.76; O(l) 2.10 0.93 2.64; C(l) -4.49 -1.33 1.83"}}, "notes": ["In RPBE the reactant lies above the free molecule at this structure, so barriers and rates from that state mean little there."], "doubts": ["The barrier to getting through the layer from the gas has no estimate here, and may be what limits this step.", "Some of these results are doubtful; see the notes after them."], "notes_on_the_results": {"doubts": ["On PET-MAD 37 of 112 starts of MoO2F2* on the clean face broke up, so it may split as it lands. Its state is only the lowest that stayed whole."]}, "run_times": ["a search for a fragment's layers with the learned potential PET-MAD (104 atoms): 2,762 s on 16 vCPUs (AMD EPYC).", "anneals by molecular dynamics, and relaxations with a learned potential, and not DFT (88 atoms): 91 s on one shared H100.", "relaxations with a learned potential, and not DFT (88 atoms): 1 s on one shared H100.", "rev-vdW-DF2 relaxation of a slab in our DFT code, 5 runs (88 atoms): 81 to 603 s each on 16 vCPUs (AMD EPYC, Intel Xeon).", "rev-vdW-DF2 single point on a slab in our DFT code, with a search for lower electronic states, 4 runs (88 to 93 atoms): 43 to 807 s each on 16 vCPUs (AMD EPYC, Intel Xeon).", "a search for a fragment's poses with the learned potential PET-MAD (69 atoms): 888 s on 16 vCPUs (AMD EPYC).", "a search for a step's saddles with the learned potential PET-MAD, 3 runs (69 to 93 atoms): 551 to 1,472 s each on 16 vCPUs (AMD EPYC, Intel Xeon).", "a search for a fragment's poses among spectators with the learned potential PET-MAD (93 atoms): 981 s on 16 vCPUs (Intel Xeon).", "rev-vdW-DF2 search for a saddle and its ends in our DFT code, with the learned potential PET-MAD choosing the steps, 3 runs (93 atoms): 206 to 1,306 s each on 16 vCPUs (AMD EPYC, Intel Xeon).", "r²SCAN+rVV10 single point on a slab in our DFT code, with a search for lower electronic states, 2 runs (88 to 93 atoms): 192 to 214 s each on 16 vCPUs (AMD EPYC).", "optB88-vdW single point on a slab in our DFT code, with a search for lower electronic states, 2 runs (88 to 93 atoms): 65 to 74 s each on 16 vCPUs (AMD EPYC).", "RPBE single point on a slab in our DFT code, with a search for lower electronic states, 2 runs (88 to 93 atoms): 53 to 60 s each on 16 vCPUs (AMD EPYC, Intel Xeon).", "rev-vdW-DF2 force constants of an adsorbate by finite differences in our DFT code (93 atoms): 449 s on 16 vCPUs (AMD EPYC)."]}